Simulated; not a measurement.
{"series": "Y adatoms on faces of Fe", "what_changes": "the face", "about": "These values are gathered from the members' own records, and the series may have further members that aren't given here. A pair of members is compared in the methods that have both. The methods disagree on it if two put it in opposite orders, each by more than any stated margin, and it's otherwise too close to tell if one is within that margin. Signs are counted likewise. A percentage is null where the mean size is within the margin. Agreement between methods doesn't show that they're right.", "quantities": [{"quantity": "barrier for hopping, in the easiest direction, in eV", "methods_and_checks": ["Plane-wave PAW in the DFT code. Sites and paths were searched on a learned potential that was corrected to each member's first method, and were converged in every semilocal one, while any hybrid's values are single points. A barrier for hopping is the highest saddle on the lowest route that was found from the adatom's lowest site to a copy of it, less that site's energy. On flat faces, mostly of metals, r²SCAN+rVV10's barriers have a median error of 26% against 87 measurements, which misses our mark of 20%."], "members": [{"member": "Fe(100)", "RPBE": 0.101, "r²SCAN+rVV10": 0.165}, {"member": "Fe(110)", "RPBE": 0.11, "r²SCAN+rVV10": 0.148}], "agreement": {"margin": 0.02, "r²SCAN+rVV10 against RPBE": {"on_each_member's_sign": {"agree": 2, "disagree": 0}, "on_each_pair's_order": {"agree": 0, "disagree": 0, "too_close_to_tell": 1}, "mean_difference": 0.051, "mean_absolute_difference_as_percent_of_the_mean_size": 48.3, "mean_absolute_difference_in_changes_between_members_as_percent_of_their_mean_size": null}}}, {"quantity": "adsorption energy, in eV", "methods_and_checks": ["Plane-wave PAW in the DFT code. Sites and paths were searched on a learned potential that was corrected to each member's first method, and were converged in every semilocal one, while any hybrid's values are single points. An adsorption energy is from the clean slab and the free atom, and is negative where the atom binds. Against 26 measured adsorption energies of metal atoms, nearly all on metals, r²SCAN+rVV10's median error is 26% (0.53 eV; always guessing the measured median gives 15%), and it binds too strongly in 21. That misses our mark of 10%."], "members": [{"member": "Fe(100)", "RPBE": -3.897, "r²SCAN+rVV10": -4.195}, {"member": "Fe(110)", "RPBE": -4.894, "r²SCAN+rVV10": -5.591}], "agreement": {"margin": 0.02, "r²SCAN+rVV10 against RPBE": {"on_each_member's_sign": {"agree": 2, "disagree": 0}, "on_each_pair's_order": {"agree": 1, "disagree": 0}, "mean_difference": -0.498, "mean_absolute_difference_as_percent_of_the_mean_size": 11.3, "mean_absolute_difference_in_changes_between_members_as_percent_of_their_mean_size": 40.0}}}]}